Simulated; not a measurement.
{"formula": "C6H5O3N", "space_group": "P2_1", "property": "relaxed structure and formation energy", "method": {"name": "r²SCAN+rVV10", "program": "dft", "known_error": "On molecular and organic crystals with hydrogen in our tests, none with a Hubbard U, it put 14 formation energies 0.1 eV per atom below their measured enthalpies, and made volumes 5% too small, on average. Its competing phases and elements may have used any of our builds. Put on one zero, their energies agreed within 0.13 meV per atom in nine of ten, but about one magnetic run in fifty ended in another state."}, "notes": ["The hull is built from a list of measured and predicted phases of these elements, in the same method. Most of those were relaxed by a learned potential and then loosely by DFT, which in a few left the potential's cell as it was.", "The formation energy leaves out zero-point energy, which matters with so much hydrogen, and in our tests those of compounds rich in N–H bonds lay 0.06 to 0.19 eV per atom below their measured enthalpies.", "The cohesive energy is relative to free atoms, and not to free molecules.", "An organic compound can lie far above the hull and still keep, since its bonds change only over high barriers.", "A label such as C1 counts that element's sites, in the structure's order.", "The formation energy is relative to graphite, H₂ molecules, O₂ molecules and N₂ molecules.", "In a crystal of molecules, the gap in r²SCAN+rVV10 was typically 35 to 45% narrower than by G₀W₀ in our tests."], "values": {"formation_energy_eV_per_atom": -0.433, "energy_above_hull_meV_per_atom": 210, "cohesive_energy_eV_per_atom": 5.19, "band_gap_eV": 2.88, "gap_is_direct": false, "least_direct_gap_eV": 3.0, "density_g_per_cm3": 1.69, "volume_Å3_per_atom": 9.12, "magnetic_order": "none", "dimensions_of_bonding": 0, "is_polar": true, "nearest_neighbours_Å": {"H–N": 1.04, "H–O": 1.04, "C–H": 1.08, "C–O": 1.24, "C–N": 1.33}, "neighbours": {"C1": "2 O at 1.24 and 1.27 Å (127° apart) and 1 C at 1.50 Å", "C2": "1 N at 1.34 Å and 2 C at 1.40 and 1.50 Å", "C3": "1 O at 1.33 Å and 2 C at 1.40 Å", "C4": "1 H at 1.08 Å, 1 N at 1.33 Å and 1 C at 1.39 Å (N–C–C 119°)", "C5 and C6": "1 H at 1.08 Å and 2 C at 1.38 to 1.40 Å (C–C–C 120°)", "H1": "1 O at 1.04 Å, facing 1 O at 1.49 Å (O–H···O 156°)", "H2": "1 N at 1.04 Å, facing 1 O at 1.75 Å (N–H···O 142°)", "H3, H4 and H5": "1 C at 1.08 Å", "O1 and O2": "1 C at 1.24 to 1.27 Å", "O3": "1 H at 1.04 Å and 1 C at 1.33 Å", "N": "1 H at 1.04 Å and 2 C at 1.33 and 1.34 Å (C–N–C 124°)"}, "lowest_mixture_of_other_formulas": [{"formula": "NH4HCO3", "space_group": "Pccn", "share_of_atoms": 0.667, "formation_energy_eV_per_atom": -0.965, "structure_is_from": "the Materials Project"}, {"formula": "C", "share_of_atoms": 0.333}], "energy_above_that_mixture_meV_per_atom": 210}, "measured": ["Measured at 200 K: a = 3.803 Å, b = 6.814 Å, c = 11.181 Å and β = 95.10° (Betz and Gerber, Acta Crystallographica E, 2011; COD 2231069). The relaxed volume is 5.2% smaller. In the measured cell, the relaxed fractional coordinates put every atom but H within 0.05 Å of its measured place, and every H within 0.26 Å. A measured place of H is often rough, above all where it was found with X-rays, which hardly see H and put it too near the atom that it is bonded to.", "Measured: volume 10.30 Å³/atom (298 K, diffraction)."], "structure": {"cell": {"a": 3.641, "b": 6.818, "c": 11.091, "beta": 96.51}, "sites": [["C", "2a", -0.0051, 0, 0.149], ["C", "2a", 0.1834, 0.3346, 0.7902], ["C", "2a", 0.2548, 0.3454, 0.6688], ["C", "2a", 0.4157, 0.0113, 0.8063], ["C", "2a", 0.4137, 0.1827, 0.6175], ["C", "2a", 0.4925, 0.0166, 0.6865], ["H", "2a", 0.0508, 0.5947, 0.6655], ["H", "2a", 0.1921, 0.1532, 0.9405], ["H", "2a", 0.3831, 0.3892, 0.3501], ["H", "2a", 0.4705, 0.8864, 0.8652], ["H", "2a", 0.4737, 0.1877, 0.5241], ["O", "2a", 0.0454, 0.9789, 0.0407], ["O", "2a", 0.0841, 0.1463, 0.2169], ["O", "2a", 0.1675, 0.5059, 0.6041], ["N", "2a", 0.2668, 0.1687, 0.8528]], "relaxed_in": "r²SCAN+rVV10", "before_relaxation": {"source": "a measured one from the Crystallography Open Database", "space_group": "P2_1", "cell": {"a": 3.803, "b": 6.814, "c": 11.181, "beta": 95.1}, "sites": [["C", "2a", 0.004, 0, 0.1499], ["C", "2a", 0.1756, 0.3348, 0.7893], ["C", "2a", 0.2518, 0.3449, 0.6692], ["C", "2a", 0.412, 0.0143, 0.8074], ["C", "2a", 0.4148, 0.1831, 0.6196], ["C", "2a", 0.4942, 0.0202, 0.6884], ["H", "2a", 0.0796, 0.5887, 0.6465], ["H", "2a", 0.188, 0.1558, 0.937], ["H", "2a", 0.3944, 0.4109, 0.3451], ["H", "2a", 0.4648, 0.9013, 0.8556], ["H", "2a", 0.4699, 0.1867, 0.5385], ["O", "2a", 0.0543, 0.9772, 0.043], ["O", "2a", 0.0877, 0.1448, 0.2167], ["O", "2a", 0.1674, 0.5038, 0.6036], ["N", "2a", 0.2583, 0.1699, 0.8523]]}}, "notes_on_the_results": {"notes": ["DFT reaches this structure both by itself and after a learned potential has taken the relaxation's first steps. No distortion of lower symmetry was looked for, except any that an order of spins or orbitals brings, so the crystal may be unstable against one.", "Its volume ends 5% smaller than in the measured structure from which it began. The calculation leaves out thermal and zero-point expansion.", "The strongest bonds, judged by their lengths, form separate C₆H₅O₃N groups, and the shortest contact between those is H–O at 1.75 Å. Between atoms other than H it is O–N at 2.66 Å.", "Another structure of this formula, in space group P-1, made of separate C₆H₅O₃N molecules whose atoms are bonded differently, lies 35 meV per atom below the crystal. That structure has a formation energy of −0.468 eV per atom and 9.3 Å³ per atom, and is listed with 120 atoms in its primitive cell. On its own mesh of k-points, that structure's gap is 3.3 eV in r²SCAN+rVV10.", "The relaxed crystal is itself among the listed phases, and the Materials Project or the COD lists a sample in its space group.", "No moments survive from a start with parallel spins.", "The band gap is indirect, from the zone-boundary point k = (0, 0, 0.5) to the zone-boundary point k = (0.5, 0, 0). The least direct gap lies at Γ. Here k is in the reciprocal axes of the conventional cell."]}, "run_times": {"relaxation_and_ground_state": ["The learned potential PET-MAD, first guess at the structure, which DFT may not use (30 atoms): 29 s on 4 vCPUs (Intel Xeon).", "r²SCAN+rVV10 single point, 2 runs (30 atoms, spin-polarised): 7 s (30 k-points) and 10 s (36 k-points) on 16 vCPUs.", "r²SCAN+rVV10 relaxation, 2 runs (30 atoms, 30 k-points): 32 s (14 steps) and 38 s (11 steps) on 4 vCPUs.", "r²SCAN+rVV10 relaxation, 2 runs (30 atoms, 2 steps): 3 s (36 k-points) and 3 s (150 k-points) on one H100 GPU.", "r²SCAN+rVV10 relaxation (30 atoms, 24 k-points, 5 steps): 11 s on 16 vCPUs (Intel Xeon).", "r²SCAN+rVV10 single point with band energies, 3 runs (30 atoms, 36 k-points): from 15 s (bands at 28 k-points) to 43 s (bands at 100 k-points) on 4 vCPUs, summing to 77 s.", "Together these used 19 vCPU-minutes and 6 s of an H100."]}}